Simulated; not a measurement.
{"formula": "Rb2Pt(CN)4", "space_group": "Imma", "property": "refractive index and optical absorption", "method": {"name": "r²SCAN by independent particles, moved to HSE06's gap, without excitons, local fields, phonons or spin–orbit coupling", "program": "dft", "known_error": "In our tests on 54 crystals with direct gaps over 1.2 eV, it missed the refractive index measured below the gap by 3% on average, while Abbe numbers were about a quarter too high, and absorption near the edge was often only half the measured."}, "notes": ["If p, d or f levels of Pt form a band edge, spin–orbit coupling mixes them, which can shrink the spread between polarisations.", "The onsets share the error of HSE06's gap. In our tests on nine compounds of Pd, Pt or Ir without moments, none an oxide, fluoride or chloride, HSE06 missed the measured gap by 0.3 eV on average, either way.", "Coordinates of k are in the reciprocal axes of the conventional cell.", "The remaining notes are on the crystal's structure and ground state.", "The gap in r²SCAN is typically 20 to 30% too narrow, by our tests.", "With spin–orbit coupling a gap in r²SCAN is usually too narrow, so it needn't be nearer the real one than the gap without."], "caution": "Some of these results are doubtful; see the notes after them.", "values": {"refractive_index_at_long_wavelengths": 1.7, "electronic_permittivity": 2.89, "refractive_index_at_589_nm": 1.74, "refractive_index_at_589_nm_by_polarisation": {"along a": 1.64, "along b": 1.79, "along c": 1.79}, "birefringence_at_long_wavelengths": 0.173, "birefringence_at_589_nm": 0.149, "abbe_number": 19, "onset_of_direct_absorption_at_1_per_μm_eV": 3.49, "onset_above_band_gap_eV": 0.01, "onset_of_direct_absorption_at_10_per_μm_eV": 3.62, "direct_absorption_at_589_nm_per_μm": 0, "efficiency_of_an_ideal_solar_cell_0.5_μm_thick_by_direct_absorption_percent": 1.3}, "structure": {"cell": {"a": 7.435, "b": 11.167, "c": 11.184}, "sites": [["Rb", "4a", 0, 0, 0], ["Rb", "4e", 0, 0.25, 0.7221], ["Pt", "4c", 0.25, 0.25, 0.25], ["C", "8g", 0.25, 0.0727, 0.25], ["C", "8i", 0.2373, 0.25, 0.0733], ["N", "8g", 0.25, 0.5315, 0.25], ["N", "8i", 0.2206, 0.25, 0.9699]], "relaxed_in": "r²SCAN", "starting_structure": "a measured one from the Crystallography Open Database"}, "ground_state": {"method": "r²SCAN", "program": "dft", "energy_above_hull_meV_per_atom": 0, "magnetic_order": "none"}, "notes_on_the_results": {"notes": ["Every transition is moved up by 0.85 eV, which makes the least direct gap 3.49 eV, as in HSE06. That is also its band gap, to within 0.02 eV.", "The transition across r²SCAN's least direct gap, at the zone-boundary point k = (0, 0, 1), is allowed: its Kane energy 2|p|²/m is 1.69 eV, as a mean over polarisations (5.1 along a, 0.00 along b and 0.00 along c).", "Some polarisation reaches 1 per μm at 3.49 eV, and at 4.80 eV all of them do, a spread of 1.31 eV. By axis, it is first reached at 3.49 eV along a, 4.76 eV along b and 4.80 eV along c.", "Up to 10 eV, the mean ε₂, smoothed, has peaks of 1.5 at 3.7 eV, 1.5 at 5.1 eV, 1.4 at 7.0 eV and 6.1 at 8.6 eV.", "Spin–orbit coupling, which is left out, narrows the least direct gap by 0.21 eV, and may move the onsets by as much."]}, "run_times": {"this_property": ["HSE06 single point with band energies (22 atoms, 3×3×3 k-mesh, bands at 2 k-points): 32 s on 16 vCPUs (AMD EPYC).", "r²SCAN single point with independent-particle optics, 2 runs (22 atoms, 45 k-points): 23 s (1 k-point for the optics, 51 empty bands) and 7.5 min (98 empty bands) on 4 vCPUs (AMD EPYC).", "Together these used 40 vCPU-minutes."]}}